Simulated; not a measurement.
{"title": "Diffusion of Au through Ni₂Al₃, by Al vacancies", "series": ["Au in intermetallic compounds, on a host atom's site", "Guests in Ni₂Al₃, on the Al site"], "method": "Plane-wave PAW DFT in our DFT code, in a neutral periodic cell of the ideal crystal, of fixed size, at 0 K, with no zero-point energy or spin–orbit coupling. The learned potential PET-MAD-S 1.6 proposed starting structures, and gives none of the values. r²SCAN relaxed them with quicker settings: a 2×2×2 k-mesh, a smearing of 0.2 eV, coarser grids, larger cores for a host's late metals, and plane waves that fade out around 390 eV. r²SCAN's energies are single points at those structures, on a 6×6×6 mesh (interpolated from a coarser one) with that cutoff at 510 eV and a search for lower electronic and magnetic states, and are extrapolated from a smearing of 0.1 eV to none. PBEsol, RPBE and optB86b-vdW gave single points on the coarse mesh, with spin only where r²SCAN has moments and with those structures stretched to each one's own lattice, and take r²SCAN's correction for the mesh.", "search": "The potential found 31 forms and tried 86 paths between them. r²SCAN then made 18 relaxations, screened the saddles that could matter by single points, and made 4 climbing-image elastic bands, from bent starts. No saddle's vibrations were calculated. The search allows one vacancy, within 5.2 Å of the guest, and at most one host atom on a wrong site, so it leaves out clusters of vacancies. This is diffusion through the perfect lattice, while in a real film grain boundaries are often much faster.", "definitions": "The migration barrier is the highest saddle of the lowest path found on which the guest can travel without end, over the defect's lowest form. The pair has to travel as a whole, so the vacancy must also get round the guest, or leave it and come back. A binding energy is positive where the two attract. The activation energies are the highest saddle over the lone guest on its site, with and without the cost of making the vacancy, and hold at low temperature while few guests are paired. But where a vacancy costs less than the binding energy, most guests on these sites are paired in equilibrium, so the one with equilibrium vacancies counts from the pair, and equals the migration barrier. Clusters aren't allowed for. A guest that prefers another sort of site has to pay that difference too. A removed host atom goes to a reservoir at either of two limits. Each is where the host meets that pure element (face-centred cubic Ni; face-centred cubic Al) or, if that comes first, where the other element's vacancies cost nothing. Each method has its own limits, which are named as in r²SCAN. These are outer bounds, which ignore antisites, the host's other compounds and any that the guest would form. A relaxation volume is by how much the defect would swell the crystal at a fixed shape (which the bulk modulus also assumes), and directions are on the conventional cell's three axes.", "known_errors": "Against measurements, the main method's activation energies with equilibrium vacancies, taken at a pure element's chemical potential or midway between the two and not at these records' narrower limits, were 51% off on average (2.25 eV, and at worst 101% too high, for Mo in MoSi₂) for 10 cases in TiC, ZrC, NbC, NiAl, MoSi₂, TiSi₂, CoSi₂ and TiN, and 9 were too high. That misses our mark for the values. The other functionals erred alike. The cell's size and the search's limits explain a part. The rest, which wasn't tested, is probably that real samples are off stoichiometry, and diffuse by clusters of defects or along boundaries. So diffusion in a real film may be many decades faster. The barrier wasn't checked apart from the other terms. In tests, a final mesh 1.6 times as dense moved 9 barriers by 0.01 eV on average (0.4% of their size, and 0.03 eV at most), and 21 vacancies' formation energies by 0.03 eV on average (1.4% of their size, and 0.13 eV at most). Cells of twice the size moved 14 barriers by 0.09 eV on average (3.0% of their size, and 0.39 eV at most), and 12 vacancies' formation energies by 0.07 eV on average (2.3% of their size, and 0.29 eV at most). VASP in our DFT code's place moved 7 barriers by 0.01 eV on average (0.3% of their size, and 0.02 eV at most), and 4 vacancies' formation energies by 0.01 eV on average (0.3% of their size, and 0.02 eV at most). The search can miss a lower path or form. Of 53 routes that a test searched again, twice as hard and with other potentials, 4 ended with a saddle or a resting form over 0.1 eV lower, and 2 with one that much higher, by up to 23% of the barrier. Binding energies are less sure in proportion. The denser mesh moved 7 of them by 0.03 eV on average (9% of their size, and 0.06 eV at most), and the larger cells moved 10 by 0.04 eV (10%, and 0.14 eV at most).", "doubts": ["Some of these results are doubtful; see the notes after them."], "host": {"name": "Ni₂Al₃", "structure": "Ni₂Al₃ type", "space_group": "P-3m1 (164)", "r²SCAN lattice constants, Å": [4.005, 4.005, 4.869], "r²SCAN bulk modulus, GPa": 145, "supercell": "90 sites, at least 11.96 Å from their images", "formation energy, eV per atom": {"r²SCAN": -0.64, "PBEsol": -0.62, "RPBE": -0.6, "optB86b-vdW": -0.62}, "r²SCAN mean Bader charges, e": {"Ni": -2.75, "Al": 1.83}, "r²SCAN chemical potentials, in eV from the pure elements'": {"Ni-rich": {"Ni": 0.0, "Al": -1.06}, "Al-rich": {"Ni": -1.6, "Al": 0.0}}}, "values": {"migration barrier, eV": {"r²SCAN": 1.06, "PBEsol": 1.18, "RPBE": 0.94, "optB86b-vdW": 1.07}, "vacancy's formation energy, eV": {"against pure Al": {"r²SCAN": 3.22, "PBEsol": 3.15, "RPBE": 2.77, "optB86b-vdW": 2.96}, "Ni-rich": {"r²SCAN": 2.15, "PBEsol": 2.12, "RPBE": 1.78, "optB86b-vdW": 1.93}, "Al-rich": {"r²SCAN": 3.22, "PBEsol": 3.15, "RPBE": 2.77, "optB86b-vdW": 2.96}}, "activation energy with equilibrium vacancies, eV": {"Ni-rich": {"r²SCAN": 2.98, "PBEsol": 2.94, "RPBE": 2.49, "optB86b-vdW": 2.7}, "Al-rich": {"r²SCAN": 4.05, "PBEsol": 3.97, "RPBE": 3.49, "optB86b-vdW": 3.73}}, "binding energy of the lowest pair, eV": {"r²SCAN": 0.23, "PBEsol": 0.36, "RPBE": 0.22, "optB86b-vdW": 0.31}, "activation energy at a fixed concentration of vacancies, eV": {"r²SCAN": 0.83, "PBEsol": 0.82, "RPBE": 0.71, "optB86b-vdW": 0.77}, "the path's highest hop that moves the guest": {"in which": "the guest moves 2.52 Å", "its top over the lowest pair, eV": {"r²SCAN": 1.06, "PBEsol": 1.18, "RPBE": 0.94, "optB86b-vdW": 1.07}}, "directions": "That barrier is for travel within the (0 0 1) plane or any equivalent. A vacancy that goes further than 5.2 Å from the guest wasn't tried, and might open more directions at that barrier.", "migration barrier in all three dimensions (an upper bound), eV": {"r²SCAN": 1.81, "PBEsol": 1.85, "RPBE": 1.62, "optB86b-vdW": 1.73}, "agreement": "r²SCAN, PBEsol, RPBE and optB86b-vdW put the migration barrier from 0.94 to 1.18 eV, a spread of 23% of r²SCAN's value."}, "rates": {"about": "Each is log₁₀ of a rate in s⁻¹, as ν exp(−E/kT) with that functional's energy. ν is 1.7 THz, the frequency in a sine-shaped well of the limiting hop's r²SCAN height, length and mass. That leaves out the entropy and the number of equivalent hops, which can add two or more decades, and an error of 0.1 eV is 0.75 decades at 400 °C.", "one pair's passages over the highest saddle": {"100 °C": {"r²SCAN": -2.1, "PBEsol": -3.8, "RPBE": -0.4, "optB86b-vdW": -2.3}, "400 °C": {"r²SCAN": 4.3, "PBEsol": 3.4, "RPBE": 5.2, "optB86b-vdW": 4.2}, "800 °C": {"r²SCAN": 7.3, "PBEsol": 6.7, "RPBE": 7.8, "optB86b-vdW": 7.2}}}, "the lowest form, in r²SCAN": {"form": "The guest is on a site of Al, 0.19 Å from its centre. Empty or shared site: Ni (2.3 Å from the guest). An atom of Ni (4.6 Å from the guest) stands on a site of Al.", "guest's nearest atoms' distances, Å": {"Al": [2.6, 2.6, 2.6, 2.96, 2.96, 2.96], "Ni": [2.65, 2.65, 2.65, 2.66]}, "guest's Bader charge, e": -1.49, "guest's Bader volume, Å³": 27.1, "guest's moment, μB": 0.0, "relaxation volume, Å³": -4.9, "atoms around the guest (x y z from it, Å)": "Al 1.97 1.14 1.25; Al 0.00 -2.28 1.25; Al -1.98 1.14 1.25; Ni 2.04 1.18 -1.21; Ni -2.04 1.18 -1.21; Ni 0.00 -2.35 -1.21; Ni 0.00 0.00 -2.66; Al 0.00 2.30 -1.87; Al 1.99 -1.15 -1.87; Al -1.99 -1.15 -1.87"}, "the highest saddle, in r²SCAN": {"on a hop in which": "the guest moves 2.52 Å", "guest's nearest atoms' distances, Å": {"Ni": [2.47, 2.47, 3.06, 3.07], "Al": [2.66, 2.67, 2.7, 2.7]}, "guest's Bader charge, e": -1.07, "guest's Bader volume, Å³": 25.1, "guest's moment, μB": 0.0, "relaxation volume, Å³": 1.0, "atoms around the guest (x y z from it, Å)": "Ni 0.65 -1.41 1.93; Ni -1.53 -0.15 -1.93; Al -1.45 2.11 -0.74; Al 2.55 -0.20 0.73; Al 0.60 0.96 2.45; Al 0.55 0.99 -2.45; Ni -1.40 2.13 1.70; Ni 2.55 -0.15 -1.70; Al 0.58 3.31 0.71; Ni -1.42 -0.18 3.12; Al 2.58 2.15 -0.72; Ni 0.56 -1.33 -3.13"}, "path": {"about": "Energies here are r²SCAN's with the quicker settings, over form A, which is the lowest with the final ones. These hops can be repeated without end, and each round advances the guest by 2.0 Å along [1 0 0] on average.", "forms": {"A": {"energy, eV": 0.0, "form": "The guest is on a site of Al, 0.19 Å from its centre. Empty or shared site: Ni (2.3 Å from the guest). An atom of Ni (4.6 Å from the guest) stands on a site of Al."}, "B": {"energy, eV": 0.3, "form": "The guest is on a site of Al, 0.11 Å from its centre. Empty site: Al (2.6 Å from the guest)."}, "C": {"energy, eV": 0.37, "form": "The guest is on a site of Al, 0.09 Å from its centre. Empty site: Al (4.0 Å from the guest)."}, "D": {"energy, eV": 0.38, "form": "The guest is on a site of Al, 0.07 Å from its centre. Empty site: Al (4.8 Å from the guest)."}}, "hops": [{"from": "B", "to": "C", "in which": "an atom of Al moves 2.53 Å", "top, eV": 1.07}, {"from": "C", "to": "D", "in which": "an atom of Al moves 2.42 Å", "top, eV": 1.05}, {"from": "D", "to": "C", "in which": "an atom of Al moves 2.42 Å", "top, eV": 1.05}, {"from": "C", "to": "B", "in which": "an atom of Al moves 2.53 Å", "top, eV": 1.07}, {"from": "B", "to": "B", "in which": "the guest moves 2.52 Å", "top, eV": 1.08}]}, "notes_on_the_results": {"doubts": ["The host's atoms are arranged otherwise in the lowest pair than round the lone vacancy. The other methods take r²SCAN's choice for each, which may itself make their binding energies differ."]}, "run_times": ["r²SCAN relaxation of the perfect supercell, in our DFT code (90 atoms): 26 s on 16 vCPUs (AMD EPYC).", "r²SCAN single points at the full cutoff, on the fine mesh with a search for lower electronic states, and on the coarse mesh, in our DFT code, 9 runs (89 to 90 atoms): 25 to 36 s each on one H100.", "single points in PBEsol, RPBE, optB86b-vdW, in our DFT code, 4 runs (89 to 90 atoms): 9 to 36 s each on one H100.", "relaxations of a reference crystal or molecule in each functional, in our DFT code, 8 runs (1 to 5 atoms): 6 to 34 s each on 8 vCPUs (AMD EPYC, Intel Xeon).", "a search for forms and paths with the learned potential PET-MAD-S 1.6, which only proposes structures (89 atoms): 842 s on 8 vCPUs (AMD EPYC).", "a stretch of the search for the lowest path, which is many r²SCAN relaxations and elastic bands, in our DFT code (89 atoms): 70 s on one H100.", "a search for single sites' forms with the learned potential PET-MAD-S 1.6, which only proposes structures, 2 runs (89 to 90 atoms): 165 to 449 s each on 4 vCPUs (AMD EPYC).", "r²SCAN relaxations of one site, in our DFT code, 2 runs (89 to 90 atoms): 57 to 208 s each on 8 vCPUs (AMD EPYC)."]}